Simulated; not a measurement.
{"formula": "C10H8N2O4Zn", "space_group": "P-1", "property": "band gap", "method": {"name": "HSE06, without phonons or spin–orbit coupling, but for the values that name the coupling", "program": "dft", "known_error": "In our tests on 150 semiconductors to which it gave 1 to 4 eV, HSE06 missed the measured gap by 0.3 eV on average, and was up to about 1 eV too narrow in ionic ones."}, "notes": ["Coordinates of k are in the reciprocal axes of the conventional cell."], "structure": {"cell": {"a": 6.223, "b": 8.763, "c": 9.093, "alpha": 84.22, "beta": 78.48, "gamma": 82.01}, "sites": [["N", "2i", 0.0161, 0.4024, 0.269], ["N", "2i", 0.4757, 0.7549, 0.1152], ["H", "2i", 0.0217, 0.1881, 0.6536], ["H", "2i", 0.1012, 0.0688, 0.1347], ["H", "2i", 0.2178, 0.2799, 0.8262], ["H", "2i", 0.2884, 0.8232, 0.4765], ["H", "2i", 0.2658, 0.0139, 0.7284], ["H", "2i", 0.3333, 0.3398, 0.5286], ["H", "2i", 0.3136, 0.476, 0.2744], ["H", "2i", 0.3913, 0.16, 0.2502], ["Zn", "2i", 0.2459, 0.5782, 0.9602], ["C", "2i", 0.0206, 0.2492, 0.5442], ["C", "2i", 0.1635, 0.6773, 0.6684], ["C", "2i", 0.1537, 0.7572, 0.5268], ["C", "2i", 0.1931, 0.334, 0.4766], ["C", "2i", 0.1863, 0.4102, 0.3378], ["C", "2i", 0.2503, 0.9948, 0.1521], ["C", "2i", 0.2781, 0.8457, 0.1001], ["C", "2i", 0.3657, 0.1982, 0.8244], ["C", "2i", 0.3951, 0.0534, 0.773], ["C", "2i", 0.4107, 0.0442, 0.2139], ["O", "2i", 0.0098, 0.4771, 0.1336], ["O", "2i", 0.1403, 0.7897, 0.0422], ["O", "2i", 0.3172, 0.6721, 0.7419], ["O", "2i", 0.4934, 0.3849, 0.9394]], "relaxed_in": "r²SCAN+rVV10", "starting_structure": "a measured one from the Crystallography Open Database"}, "values": {"band_gap_eV": 3.87, "gap_type": "direct", "valence_top_at": "Γ", "conduction_bottom_at": "Γ", "least_direct_gap_eV": 3.87, "band_gap_with_spin_orbit_eV": 3.87}, "ground_state": {"method": "r²SCAN+rVV10", "program": "dft", "energy_above_hull_meV_per_atom": 327, "band_gap_eV": 3.04, "magnetic_order": "none"}, "notes_on_the_results": {"notes": ["The valence bands are as high at the zone-boundary point k = (0, 0, 0.5), to within 0.01 eV.", "Spin–orbit coupling doesn't change the gap in r²SCAN on this structure, and so is taken not to change HSE06's.", "The remaining notes are on the crystal's structure and ground state.", "Its volume ends 8% smaller than in the measured structure from which it began. The calculation leaves out thermal and zero-point expansion."]}, "run_times": {"this_property": ["HSE06 single point with band energies (50 atoms, 12 k-points, bands at 6 k-points): 32 s on 16 vCPUs (AMD EPYC).", "r²SCAN single point, 2 runs (50 atoms): 9 s (24 k-points) and 20 s (90 k-points) on 16 vCPUs (AMD EPYC).", "r²SCAN single point with band energies, 2 runs (50 atoms, 24 k-points): 14 s (bands at 8 k-points) and 22 s (bands at 84 k-points) on 16 vCPUs (AMD EPYC).", "r²SCAN+SOC single point with band energies (50 atoms, 24 k-points, with a search for the band edges over many further k-points): 34 s on 16 vCPUs (AMD EPYC).", "Together these used 35 vCPU-minutes.", "Of these, the runs added for a study of the band edges with spin–orbit coupling (methods run: r²SCAN, r²SCAN+SOC) used 26 vCPU-minutes.", "A calculation may also rest on runs that weren't added for it."]}}